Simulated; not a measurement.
{"formula": "La6PdAg5", "space_group": "Cmmm", "property": "Bader charges", "method": {"name": "r²SCAN, with Bader's analysis of the density", "program": "our DFT code", "known_error": "In our tests on over 100 crystals, our DFT code's and VASP's mean charges of an element differed by 0.01 e in the median, and by about 0.3 e at most, in perchlorates, where our DFT code's match a calculation with all the electrons."}, "notes": ["A Bader charge is not an oxidation state: in a salt it's usually smaller, and in an alloy it also counts how the atoms share the space.", "Our own script averages the atoms' charges, and gives any maximum of the density on a bond between two like atoms of a non-metal or metalloid to those atoms.", "Electrons between the atoms, as in an electride, count as an atom's unless the density has a maximum there."], "structure": {"cell": {"a": 5.35, "b": 16.097, "c": 7.591}, "sites": [["La", "4k", 0, 0, 0.2391], ["La", "8n", 0, 0.3398, 0.2463], ["Pd", "2b", 0.5, 0, 0], ["Ag", "2c", 0.5, 0, 0.5], ["Ag", "4i", 0, 0.1768, 0], ["Ag", "4j", 0, 0.17, 0.5]], "relaxed_in": "r²SCAN", "starting_structure": "a calculated one from the Alexandria database"}, "values": {"mean_charges_e": {"La": 1.33, "Pd": -1.65, "Ag": -1.26}, "mean_basin_volumes_Å3": {"La": 24.5, "Pd": 30.2, "Ag": 29.9}}, "ground_state": {"method": "r²SCAN", "program": "our DFT code", "energy_above_hull_meV_per_atom": 21, "magnetic_order": "none"}, "run_times": {"this_property": ["Our DFT code, r²SCAN single point with Bader charges (12 atoms, 270 k-points): 16 s on 16 vCPUs (AMD EPYC)."]}}